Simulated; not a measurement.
{"formula": "Sc2MgNb", "space_group": "Cmmm", "property": "orbital make-up of the electronic states", "method": {"name": "r²SCAN, with Löwdin's projections of the states", "program": "our DFT code", "known_error": "In our tests on 61 crystals, our DFT code and VASP agreed within 0.05 eV on a centre and 1 point on a share nine times in ten, but another choice of orbitals often changes a share by 10 to 60% of itself, and typically moves a centre by 0.1 eV, or by 0.3 for an early metal's d and 0.7 for a metal's p."}, "notes": ["Our DFT code projects the states on free atoms' orbitals, made orthogonal by Löwdin's method, and our own script averages over energy, so counts and shares are approximate.", "A shell's centre is the mean energy of the middle 80% of its filled states, over all its element's atoms, and its marks are the means around their 10% and 90% points. Its count includes its share of the bonds, so a formally empty shell has one too.", "Energies are from the Fermi level, and states are counted down to −17 eV. A shell may have gaps between its marks, so its centre is a mean and needn't be a level. Weight in a distant band can pull a mark far out, and the centre too.", "Densities of states are of both spins, and are converged to about 5%, except beside narrow peaks and in dips. Those at the Fermi level are averaged over about 0.1 eV, so beside a steep edge they take in its tail.", "The rest of the states lies in shells that aren't named, such as most elements' outer s, or in no orbital, as between the atoms. Most metals' empty p shells aren't projected on, so their neighbours' counts and shares take in part of that weight.", "The d shell of Sc is wide enough to take in part of the neighbours' states, so its weight in the filled states and at the Fermi level can be too high."], "values": {"filled_shells": {"Sc 3d": {"electrons_per_atom": 1.9, "centre_eV": -1.14, "lower_mark_eV": -2.5, "upper_mark_eV": -0.2}, "Nb 4d": {"electrons_per_atom": 4.4, "centre_eV": -1.4, "lower_mark_eV": -2.5, "upper_mark_eV": -0.3}}, "states_at_the_fermi_level_per_eV_per_atom": 0.98, "mean_states_per_eV_per_atom_in_ranges_from_the_fermi_level": {"−1.5 to 0 eV": 1.02, "−0.3 to 0 eV": 1.03, "0 to 0.3 eV": 0.96, "0 to 1.5 eV": 1.04}, "shares_at_the_fermi_level_percent": {"Sc 3d": 49, "Nb 4d": 27, "the rest": 24}, "states_at_the_fermi_level_per_eV_per_atom_of_its_element": {"Sc 3d": 0.96, "Nb 4d": 1.05}}, "structure": {"cell": {"a": 3.97, "b": 4.577, "c": 9.665}, "sites": [["Sc", "4k", 0, 0, 0.2703], ["Mg", "2b", 0.5, 0, 0], ["Nb", "2c", 0.5, 0, 0.5]], "relaxed_in": "r²SCAN", "starting_structure": "a calculated one from the Alexandria database"}, "ground_state": {"method": "r²SCAN", "program": "our DFT code", "energy_above_hull_meV_per_atom": 75, "magnetic_order": "none"}, "notes_on_the_results": {"notes": ["Within 1.5 eV of the Fermi level the density of states, per eV and atom and averaged over about 0.1 eV, is highest (1.71) at +1.00 eV. It stays above half of that from +0.63 to +1.23 eV. Within 1.5 eV of the Fermi level it is lowest (0.64) at +0.50 eV."]}, "run_times": {"this_property": ["Our DFT code, r²SCAN single point with density of states (4 atoms, 576 k-points, 3,388-point k-mesh for the density of states): 28 s on 4 vCPUs (AMD EPYC)."]}}